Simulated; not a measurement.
{"title": "The resistivity that dilute Se adds to Ta", "method": "Plane-wave PAW DFT in our DFT code, at 570 eV with a Fermi–Dirac smearing of 0.1 eV. In a small cell of 64 sites, r²SCAN relaxed each defect from one or more shaken starts with no symmetry, and the lowest end was searched for lower electronic and magnetic states in each functional but LAK, which is run without spin, and only where r²SCAN finds no moment. A moment that gains under 0.01 eV is dropped. That form, and up to two within 0.2 eV of it, were then relaxed with their symmetry held in a large cell of 216 sites at the crystal's own lattice, which chose between them. The resistivity is that of a lone defect in the infinite metal, to all orders in the large cell's self-consistent potential (on 4×4×4 k-points), and is averaged over its equivalent sites and orientations. One at.% is one defect for each 100 of the crystal's atoms. PBEsol, RPBE and LAK take the same structure, scaled to their own volume of the crystal. It's the cold, dilute limit, with no phonons, clusters or Kondo effect, and with no spin–orbit coupling unless that is named.", "our tests": "In our r²SCAN tests on about ten symmetric defects in six good metals, a denser mesh or a smearing of 0.04 eV changed the resistivity by at most 2%, and a cell of half the size by at most 4% (or 5% for one very weak scatterer). On 28 impurities' places, about twice as many fresh starts of the same kinds found nothing lower by more than about 0.01 eV, but other kinds of start often did. The functionals' spread is no bound on the error. Where H, B, C, N, O, F, P, S, Cl or Ar stands for a host atom, it was also searched from farther off that site. That found a lower form or pair at about one site in five, as their records say. Other guests had that search only in a few roomy hosts. About 600 of the searched sites also had a wider search in VASP, which led to a still lower form or pair at about 4% of them, so some of the rest probably have one too.", "lab check": "This method passed its lab check on elemental metals. The main method differed from the measured residual resistivities of 67 solutes and vacancies, in 12 elemental metals, by 30% on average, where our limit for passing is 35%. The 6 vacancies were off by a factor of 1.6 on average (5 too high), and the 12 solutes in cobalt by a factor of 1.6 on average (11 too low). The worst was a magnetic solute, too low by a factor of 4.9 in r²SCAN, but within a quarter in three other functionals. The main method differed from 6 less certain values, among them Ru's only two, by a factor of 2.3 on average. We found no measurement for Rh, Ir or a compound.", "host": {"formula": "Ta", "structure": "bcc", "space group": "Im-3m (229)", "a, b and c in r²SCAN, Å": [3.305, 3.305, 3.305]}, "defects": [{"defect": "Se on the Ta site", "the added resistivity in the dilute limit, in µΩ·cm per at.%, as a mean over directions": {"r²SCAN": 6.59, "PBEsol": 6.2, "RPBE": 6.68, "LAK": 7.45}, "the methods' range, as % of their mean": 19, "that resistivity from the small cell, in r²SCAN": {"relaxed": 6.45, "with the host's atoms left on their sites": 6.09, "relaxed, with spin–orbit coupling": 6.45}, "the relaxed defect, in r²SCAN": {"nearest atoms' distances from it, Å (and those of their sites in the perfect crystal)": ["8 Ta at 2.87 (2.86)", "6 Ta at 3.34 (3.31)"], "largest move of a host atom, Å": 0.04, "swelling of the crystal at a fixed number of sites, Å³, from the stress": -1.5, "Bader charge, e": -1.12}, "search": {"starts": 1}}], "series": ["The resistivity of Se in place of an atom in conductors for wiring", "The resistivity of foreign atoms on the Ta site of Ta"], "structures, in r²SCAN": {"crystal": {"primitive vectors, Å": [[-1.6527, 1.6527, 1.6527], [1.6527, -1.6527, 1.6527], [1.6527, 1.6527, -1.6527]], "atoms, Å": ["Ta 0 0 0"], "supercell, in primitive vectors": [[6, 0, 0], [0, 6, 0], [0, 0, 6]]}, "Se on the Ta site": {"place in the crystal, Å": [0.0, 0.0, 0.0], "nearest atoms, from there": ["Se 0 0 0", "Ta 1.659 1.659 -1.659", "Ta -1.659 -1.659 1.659", "Ta 1.659 -1.659 1.659", "Ta -1.659 1.659 -1.659", "Ta -1.659 1.659 1.659", "Ta 1.659 1.659 1.659", "Ta 1.659 -1.659 -1.659", "Ta -1.659 -1.659 -1.659", "Ta 3.342 0 0", "Ta -3.342 0 0", "Ta 0 3.342 0", "Ta 0 0 3.342", "Ta 0 -3.342 0", "Ta 0 0 -3.342", "Ta 0 -3.295 3.295", "Ta 0 3.295 -3.295", "Ta -3.295 0 3.295", "Ta 3.295 3.295 0", "Ta 3.295 0 3.295", "Ta -3.295 3.295 0", "Ta 0 3.295 3.295", "Ta 0 -3.295 -3.295", "Ta 3.295 0 -3.295", "Ta 3.295 -3.295 0", "Ta -3.295 0 -3.295", "Ta -3.295 -3.295 0"]}}, "run_times": ["r²SCAN relaxation of the perfect crystal in our DFT code (1 atoms): 8 s on 8 vCPUs (AMD EPYC).", "r²SCAN relaxations from several starts, without symmetry, in our DFT code (64 atoms): 1,755 s on 16 vCPUs (Intel Xeon).", "r²SCAN search for lower electronic states in our DFT code, in which at least one calculation stopped for want of memory: 1,088 s on 16 vCPUs (Intel Xeon 6975P-C).", "r²SCAN search for lower electronic states in our DFT code (64 atoms): 36 s on one H100.", "PBEsol stresses of the perfect crystal, for its volume, in our DFT code (1 atoms): 8 s on 8 vCPUs (AMD EPYC).", "PBEsol search for lower electronic states in our DFT code, in which at least one calculation stopped for want of memory: 637 s on 16 vCPUs (Intel Xeon 6975P-C).", "PBEsol search for lower electronic states in our DFT code (64 atoms): 18 s on one H100.", "RPBE stresses of the perfect crystal, for its volume, in our DFT code (1 atoms): 8 s on 8 vCPUs (AMD EPYC).", "RPBE search for lower electronic states in our DFT code (64 atoms): 411 s on 16 vCPUs (Intel Xeon 6975P-C).", "r²SCAN relaxation in our DFT code (216 atoms): 350 s on 16 vCPUs (Intel Xeon 6975P-C).", "r²SCAN residual resistivity in our DFT code, in which at least one calculation stopped for want of memory: 1,361 s on 16 vCPUs (Intel Xeon Platinum 8375C).", "r²SCAN residual resistivity in our DFT code (216 atoms): 36 s on one H100.", "PBEsol residual resistivity in our DFT code, in which at least one calculation stopped for want of memory: 989 s on 16 vCPUs (AMD EPYC 9755).", "PBEsol residual resistivity in our DFT code (216 atoms): 30 s on one H100.", "RPBE residual resistivity in our DFT code, in which at least one calculation stopped for want of memory: 802 s on 16 vCPUs (Intel Xeon Platinum 8488C).", "RPBE residual resistivity in our DFT code (216 atoms): 33 s on one H100.", "LAK stresses of the perfect crystal, for its volume, in our DFT code (1 atoms): 8 s on 8 vCPUs (AMD EPYC).", "LAK residual resistivity in our DFT code, in which at least one calculation stopped for want of memory: 408 s on 16 vCPUs (AMD EPYC 9755).", "LAK residual resistivity in our DFT code (216 atoms): 47 s on one H100.", "r²SCAN residual resistivity in our DFT code, 2 runs (64 atoms): 186 to 193 s each on 16 vCPUs (AMD EPYC 9755, Intel Xeon Platinum 8259CL).", "r²SCAN+SOC residual resistivity in our DFT code (64 atoms): 897 s on 16 vCPUs (Intel Xeon 6975P-C).", "r²SCAN single point on the perfect supercell in our DFT code, 2 runs (64 to 216 atoms): 75 to 311 s each on 16 vCPUs (Intel Xeon, Intel Xeon 6975P-C).", "PBEsol single point on the perfect supercell in our DFT code (216 atoms): 241 s on 16 vCPUs (Intel Xeon 6975P-C).", "RPBE single point on the perfect supercell in our DFT code (216 atoms): 141 s on 16 vCPUs (AMD EPYC).", "r²SCAN stresses of the perfect crystal, for its volume, in our DFT code (1 atoms): 9 s on 8 vCPUs (AMD EPYC)."]}